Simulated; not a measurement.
{"formula": "Na14Cd2O9", "space_group": "P-3", "property": "point defect", "of": {"defect": "In on Cd's site"}, "method": {"name": "DD-RSH-CAM supercell at one k-point, with the atoms held where r²SCAN left them after a search in PBEsol, and corrected for its size", "program": "VASP 6.6.1, with our DFT code for the band gap and the permittivities, and pydefect 0.10.1 for the correction", "known_error": "Seventeen donors' levels were 0.19 eV from measured ones on average, but the six deeper than 0.1 eV were 0.4 off and the worst 1.7."}, "notes": ["Charges from +1 to −1 were calculated, in a supercell of 75 atoms whose images lie 11.5 Å apart. There, at one mean-value k-point, away from Γ, VASP relaxed eight defect structures with PBEsol, and then, with r²SCAN, the best at each charge that the defect held. A relaxation stops, often at its first step in the second functional, once it is predicted to gain under 4 meV more in the first or 8 meV in the second, and that gain is counted. One that runs out of steps may have up to 50 meV left. The size correction (after Kumagai and Oba) uses a static permittivity of 6.6 to 7.7 by axis.", "The remaining notes are on the crystal's structure and ground state.", "The gap of an oxide of Zn, Cd, In or tetravalent Sn in r²SCAN is often half the real one."], "caution": "Some of these results are doubtful; see the notes after them.", "structure": {"cell": {"a": 6.728, "c": 9.374}, "sites": [["Na", "2c", 0, 0, 0.2539], ["Na", "6g", 0.0411, 0.3583, 0.0922], ["Na", "6g", 0.0609, 0.6867, 0.4094], ["Cd", "2d", "1/3", "2/3", 0.7403], ["O", "1a", 0, 0, 0], ["O", "2d", "1/3", "2/3", 0.9753], ["O", "6g", 0.0388, 0.6947, 0.6598]], "relaxed_in": "r²SCAN", "starting_structure": "a calculated one from the Materials Project"}, "values": {"stable_charges": null, "transition_levels": null}, "ground_state": {"method": "r²SCAN", "program": "our DFT code", "energy_above_hull_meV_per_atom": 2, "magnetic_order": "none"}, "notes_on_the_results": {"notes": ["VASP then ran DD-RSH-CAM on two of the defect's structures and on the perfect cell, with the atoms held. Those are the states that were stable in r²SCAN or might become so, and the hybrid hasn't tested any other charge. The valence-band top is the perfect cell's highest level, moved by r²SCAN's step from its k-point to the true top, and the gap of 4.9 eV is DD-RSH-CAM's by our DFT code. DD-RSH-CAM's share of exact exchange falls from 100% at short range to 32% at long range, which is the inverse of the crystal's electronic permittivity, and is half way between at 0.4 Å.", "Its levels in DD-RSH-CAM aren't settled, since at a charge of 0 a carrier has a wide orbital, which in so small a cell gains up to 0.5 eV too much by exchange with itself.", "Counting from the valence-band top, the study from r²SCAN's energies, in HSE06's gap of 2.9 eV, has (+1/0) shallow, about 0.091 eV from the conduction-band bottom by a hydrogen-like model.", "These further numbers aren't settled. By DD-RSH-CAM's own states, at +1 and 0, (+1/0) lies 0.21 eV below the conduction-band bottom. The energy of so spread an electron depends on the cell. At its one k-point, the perfect crystal's lowest empty level lies 0.59 eV above the conduction-band bottom, and the electron gains up to 0.55 eV by exchange with itself."]}, "run_times": {"this_property": ["Our DFT code, r²SCAN DFPT permittivity and Born charges with their ground state (25 atoms, 48 k-points, further k-points of its own for the field's response): 54 s on 16 vCPUs (AMD EPYC).", "Our DFT code, RPA@r²SCAN dielectric matrix at one q-point with its ground state (25 atoms, 4 k-points, 1,533 empty bands, 150 eV screening cutoff): 84 s on 16 vCPUs (Intel Xeon).", "Our DFT code, DD-RSH-CAM single point (25 atoms, 24 k-points): 91 s on 16 vCPUs (Intel Xeon).", "Our DFT code, r²SCAN single point (25 atoms, 24 k-points): 13 s on 4 vCPUs (AMD EPYC).", "Our DFT code, HSE06 single point (25 atoms, 24 k-points): 55 s on 16 vCPUs (AMD EPYC).", "Our DFT code, r²SCAN single point with band energies (25 atoms, 48 k-points, bands at 4 k-points): 16 s on 4 vCPUs (AMD EPYC).", "Our DFT code, r²SCAN DFPT Γ-point phonons, permittivity and Born charges with their ground state (25 atoms, 48 k-points, further k-points of its own for the field's response): 73 s on 16 vCPUs (AMD EPYC).", "pydefect, finite-size charge corrections, 8 runs: 2 to 3 s each on 4 vCPUs, summing to 20 s.", "Its runs, timed or not, include those on the perfect crystal, and the semilocal search for the defect's structures."]}}